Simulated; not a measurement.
{"formula": "La2Ag3AuZn4", "space_group": "P-4m2", "property": "relaxed structure and formation energy", "method": {"name": "r²SCAN", "program": "dft", "known_error": "On alloys and other crystals with few anions or none in our tests, it missed measured formation enthalpies by 0.05 eV per atom and volumes by 1.5% on average. Its competing phases and elements may have used any of our builds. Put on one zero, their energies agreed within 0.13 meV per atom in nine of ten, but about one magnetic run in fifty ended in another state."}, "notes": ["The values with spin–orbit coupling rest on a further run, with no atom moved. All the others leave it out.", "The hull is built from a list of measured and predicted phases of these elements, in the same method. Most of those were relaxed by a learned potential and then loosely by DFT, which in a few left the potential's cell as it was.", "In our tests the cohesive energies of 22 transition metals missed by 0.4 eV per atom on average, and a compound carries its elements' errors in proportion.", "The states at the Fermi level are averaged over about 0.1 eV.", "A label such as Ag1 counts that element's sites, in the structure's order.", "The formation energy is relative to double hcp La, fcc Ag, fcc Au and hcp Zn.", "Our list of phases has no other structure of this formula, so none was compared."], "caution": "Some of these results are doubtful; see the notes after them.", "values": {"formation_energy_eV_per_atom": -0.333, "energy_above_hull_meV_per_atom": 63, "cohesive_energy_eV_per_atom": 2.91, "band_gap_eV": 0.0, "states_at_fermi_level_per_eV_per_atom": 0.78, "unenhanced_sommerfeld_coefficient_mJ_per_K2_per_mol_of_atoms": 1.83, "density_g_per_cm3": 8.42, "volume_Å3_per_atom": 20.9, "magnetic_order": "none", "formation_energy_with_spin_orbit_eV_per_atom": -0.34, "band_gap_with_spin_orbit_eV": 0.0, "states_at_fermi_level_with_spin_orbit_per_eV_per_atom": 0.76, "dimensions_of_bonding": 3, "is_polar": false, "nearest_neighbours_Å": {"Ag–Zn": 2.53, "Au–Zn": 2.6, "La–Ag": 3.38}, "neighbours": {"La": "6 Ag (2 at 3.38 and 4 at 3.47 Å), 2 Au at 3.38 Å and 8 Zn (4 at 3.41 and 4 at 3.45 Å)", "Ag1": "4 Zn at 2.60 Å, 4 Au at 3.22 Å and 4 La at 3.38 Å", "Ag2": "5 Zn (1 at 2.53 and 4 at 2.60 Å) and 4 La at 3.47 Å", "Au": "4 Zn at 2.60 Å, 4 Ag at 3.22 Å and 4 La at 3.38 Å", "Zn1 and Zn2": "4 Ag at 2.60 Å, 4 Zn at 3.22 Å and 4 La at 3.41 Å", "Zn3": "3 Ag (1 at 2.53 and 2 at 2.60 Å), 2 Au at 2.60 Å and 4 La at 3.45 Å"}, "lowest_mixture_of_other_formulas": [{"formula": "LaAg2Zn3", "space_group": "P6/mmm", "share_of_atoms": 0.328, "formation_energy_eV_per_atom": -0.294, "structure_is_from": "OQMD"}, {"formula": "La2Ag2Zn15", "space_group": "R-3m", "share_of_atoms": 0.236, "formation_energy_eV_per_atom": -0.282, "structure_is_from": "Alexandria"}, {"formula": "La3Au4Zn2", "space_group": "C2/m", "share_of_atoms": 0.225, "formation_energy_eV_per_atom": -0.798, "structure_is_from": "OQMD"}, {"formula": "La14Ag51", "space_group": "P-6", "share_of_atoms": 0.211, "formation_energy_eV_per_atom": -0.253, "structure_is_from": "the Materials Project"}], "energy_above_that_mixture_meV_per_atom": 63}, "structure": {"cell": {"a": 4.56, "c": 10.053}, "sites": [["La", "2g", 0, 0.5, 0.2483], ["Ag", "1a", 0, 0, 0], ["Ag", "2g", 0, 0.5, 0.6237], ["Au", "1b", 0.5, 0.5, 0], ["Zn", "1c", 0.5, 0.5, 0.5], ["Zn", "1d", 0, 0, 0.5], ["Zn", "2g", 0, 0.5, 0.875]], "relaxed_in": "r²SCAN", "before_relaxation": {"source": "a calculated one from the Alexandria database", "space_group": "P-4m2", "cell": {"a": 4.286, "c": 11.639}, "sites": [["La", "2g", 0, 0.5, 0.2438], ["Ag", "1a", 0, 0, 0], ["Ag", "2g", 0, 0.5, 0.6392], ["Au", "1b", 0.5, 0.5, 0], ["Zn", "1c", 0.5, 0.5, 0.5], ["Zn", "1d", 0, 0, 0.5], ["Zn", "2g", 0, 0.5, 0.8642]]}}, "notes_on_the_results": {"notes": ["DFT reaches this structure both by itself and after a learned potential has taken the relaxation's first steps. No distortion of lower symmetry was looked for, except any that an order of spins or orbitals brings, so the crystal may be unstable against one.", "In a separate calculation of its elastic constants at 0 K, a strain lowered the structure's energy, so it came out mechanically unstable. These values are for it undistorted.", "The crystal's relaxation moved far from the starting structure.", "No lower state came from starting with parallel or opposed spins. The first, coarse run had moments, which died in the relaxation."]}, "run_times": {"relaxation_and_ground_state": ["The learned potential PET-MAD, first guess at the structure, which DFT may not use (10 atoms): 18 s on 4 vCPUs (AMD EPYC).", "r²SCAN single point, 9 runs (10 atoms): from 11 s (196 k-points, light settings) to 29 s (192 k-points, spin-polarised, light settings) on 4 vCPUs (AMD EPYC), summing to 3.0 min.", "r²SCAN single point, 4 runs (20 atoms, spin-polarised, light settings): from 24 s to 42 s (both of those: 96 k-points) on 16 vCPUs (AMD EPYC), summing to 2.0 min.", "r²SCAN relaxation, 3 runs (10 atoms): from 13 s (432 k-points, 5 steps) to 28 s (192 k-points, spin-polarised, 4 steps) on 16 vCPUs, summing to 63 s.", "r²SCAN relaxation, 5 runs (10 atoms): from 16 s (72 k-points, 5 steps) to 30 s (100 k-points, 5 steps) on 4 vCPUs, summing to 1.9 min.", "r²SCAN single point with band energies (10 atoms, 216 k-points, bands at 121 k-points): 14 s on 16 vCPUs (Intel Xeon).", "r²SCAN single point with density of states (10 atoms, 147 k-points, 1,176-point k-mesh for the density of states): 13 s on 16 vCPUs (AMD EPYC).", "r²SCAN+SOC single point with density of states (10 atoms, 147 k-points, 1,176-point k-mesh for the density of states): 45 s on 16 vCPUs (Intel Xeon).", "Together these used 88 vCPU-minutes."]}}